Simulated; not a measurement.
{"formula": "BaF2", "space_group": "Fm-3m", "property": "relaxed structure and ground state", "method": {"name": "r²SCAN", "program": "dft", "in_general": "The crystal is relaxed with density functional theory in a plane-wave PAW code, using r²SCAN, a meta-GGA functional, with spin. DFT starts from a learned potential's guess (PET-MAD or PET-OMat) where that lies near the starting structure, and from the starting structure too where the guess goes far. A few collinear magnetic orders are tried wherever a moment survives, and the relaxation keeps the starting symmetry unless such an order lowers it. All this is at 0 K, for perfectly ordered crystals, without zero-point energy, spin–orbit coupling, a Hubbard U or long-range dispersion forces."}, "values": {"volume_Å3_per_atom": 19.81, "density_g_per_cm3": 4.9, "formation_energy_eV_per_atom": -4.183, "cohesive_energy_eV_per_atom": 5.45, "band_gap_eV": 7.41, "least_direct_gap_eV": 7.52, "magnetic_order": "none"}, "structure": {"cell": {"a": 6.195}, "sites": [["Ba", "4a", 0, 0, 0], ["F", "8c", 0.25, 0.25, 0.25]], "relaxed_in": "r²SCAN", "starting_structure": "a measured one from the Crystallography Open Database", "before_relaxation": {"space_group": "Fm-3m", "cell": {"a": 6.2}, "sites": [["Ba", "4a", 0, 0, 0], ["F", "8c", 0.25, 0.25, 0.25]]}}, "measured": ["Measured at an unlisted temperature: a = 6.200 Å (Wyckoff, Crystal Structures, volume 1, 1963; COD 9009004). The relaxed volume is 0.2% smaller."], "notes_on_the_results": {"notes": ["Relaxed BaF₂: space group Fm-3m, 3 atoms in the primitive cell, 19.81 Å³ per atom, 4.90 g/cm³", "Neighbours: Ba has 8 F at 2.68 Å [BaF₈ cube]. F has 4 Ba at 2.68 Å.", "Formation energy: −4.183 eV per atom, from bcc Ba (space group Im-3m) and F₂ molecules.", "Magnetism: no moments survive from a start with parallel spins.", "Band gap (r²SCAN): 7.41 eV, indirect, from a point near k = (0.46, 0.46, 0) to Γ. The least direct gap is 7.52 eV, at Γ. Here k is in the reciprocal axes of the conventional cell."]}, "run_times": {"this_calculation": ["r²SCAN single point, 2 runs (3 atoms): 2 s (9×9×9 k-mesh) and 3 s (6×6×6 k-mesh, spin-polarised) on 4 vCPUs (Intel Xeon).", "r²SCAN relaxation (3 atoms, 6×6×6 k-mesh, 4 steps): 3 s on 4 vCPUs (Intel Xeon).", "r²SCAN single point with band energies, 2 runs (3 atoms, 6×6×6 k-mesh): 1 s (bands at 46 k-points) and 1 s (bands at 11 k-points) on 4 vCPUs (Intel Xeon).", "Together these used 40 vCPU-seconds."]}}